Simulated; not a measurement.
{"formula": "EuAl2Se4", "space_group": "Cccm", "property": "electric field gradients and quadrupole couplings", "method": {"name": "r²SCAN+rVV10", "program": "dft", "known_error": "In our tests on 74 crystals, none a known magnet or with a U, 83 quadrupole couplings lay typically 10% from the measured ones, but small ones can be far off, and in four salts with nearly degenerate d orbitals Fe's Mössbauer splittings were mostly 1.6 to 3 times too large."}, "notes": ["The gradients are for atoms at rest. Vzz is the tensor's principal value of largest size. A coupling is the size of eQVzz/h, for the isotope's tabulated quadrupole moment Q (Stone, IAEA, INDC(NDS)-0833, 2021). A site's number counts its element's sites in the structure's order.", "Spin–orbit coupling is left out, which can move the gradients at and beside Eu. In our tests it moved some heavy elements' by next to nothing, and Bi's in Bi₂Se₃ by over half.", "We haven't compared a gradient at Eu with measurement, so the known error doesn't cover it.", "The gradients are those of the magnetic state, whose order, uneven filling of the orbitals or slight distortion can give a site a gradient or an asymmetry that the structure's symmetry forbids. Where it makes a site's atoms differ, the largest is given. An NQR line leaves out the hyperfine field of that order, which would split it.", "The remaining notes are on the crystal's structure and ground state.", "r²SCAN can make the volume of a compound of divalent Eu 5% too small.", "r²SCAN puts europium's filled 4f states too high, so the real gap may be much wider than r²SCAN's.", "r²SCAN+rVV10 can choose the wrong magnetic order, or give one to a crystal that really has none."], "caution": "The crystal's structure or ground state is in some doubt; see the notes after the results.", "values": {"sites": {"Eu": {"Vzz_1e21_V_per_m2": 5.94, "asymmetry": 0.49, "isotope": "151Eu", "quadrupole_coupling_size_MHz": 130, "highest_NQR_line_MHz": 37.3}, "Al": {"Vzz_1e21_V_per_m2": -0.88, "asymmetry": 0.32, "Vzz_axis": "at 31° to its shortest bond (to Se)", "isotope": "27Al", "quadrupole_coupling_size_MHz": 3.11, "highest_NQR_line_MHz": 0.915}, "Se1": {"Vzz_1e21_V_per_m2": -12.1, "asymmetry": 0.48}, "Se2": {"Vzz_1e21_V_per_m2": -12.0, "asymmetry": 0.56}}}, "structure": {"cell": {"a": 6.209, "b": 10.79, "c": 10.825}, "sites": [["Eu", "4a", 0, 0, 0.25], ["Al", "8l", 0.0012, 0.2595, 0], ["Se", "8k", 0.25, 0.25, 0.1692], ["Se", "8l", 0.236, 0.9187, 0]], "relaxed_in": "r²SCAN+rVV10", "starting_structure": "a calculated one from the Materials Project"}, "ground_state": {"method": "r²SCAN+rVV10", "program": "dft", "energy_above_hull_meV_per_atom": 0, "magnetic_order": "ferromagnetic", "kind_of_order_is_decided_in_this_method": false}, "notes_on_the_results": {"notes": ["By Löwdin's projections, Al's p orbital along the axis of Vzz holds 0.55 electrons, and the two across it 0.56 each on average. These counts move charge from anions to cations, so they compare only between sites with like neighbours, and to about 0.03 electron. In our tests an imbalance of under 0.2 electron followed the gradient poorly.", "The remaining notes are on the crystal's structure and ground state.", "The magnetic order is undecided, since the lowest states are too close to rank with confidence.", "The gap depends on the order: in r²SCAN+rVV10 and on the same k-points, another state, with opposed spins and no net moment, has a gap that is 0.14 eV wider."]}, "run_times": {"this_property": ["r²SCAN+rVV10 single point with electric field gradients (14 atoms, 120 k-points, spin-polarised): 43 s on 16 vCPUs (AMD EPYC).", "r²SCAN+rVV10 single point (14 atoms, 120 k-points, spin-polarised): 56 s on 16 vCPUs (AMD EPYC).", "Together these used 26 vCPU-minutes."]}}